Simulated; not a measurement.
{"formula": "CaAgGa2Al2", "space_group": "P-3m1", "property": "electric field gradients and quadrupole couplings", "method": {"name": "r²SCAN", "program": "dft", "known_error": "In our tests on 74 crystals, 83 quadrupole couplings of various elements lay typically 10% from the measured ones, and within 25% four times in five, though small ones can be far off."}, "notes": ["The gradients are for atoms at rest. Vzz is the tensor's principal value of largest size. A coupling is the size of eQVzz/h, for the isotope's tabulated quadrupole moment Q (Stone, IAEA, INDC(NDS)-0833, 2021)."], "caution": "Some of these results are doubtful; see the notes after them.", "values": {"sites": {"Ca": {"Vzz_1e21_V_per_m2": 0.55, "asymmetry": 0.0, "isotope": "43Ca", "quadrupole_coupling_size_MHz": 0.539, "highest_NQR_line_MHz": 0.116}, "Ag": {"Vzz_1e21_V_per_m2": -1.24, "asymmetry": 0.0}, "Ga": {"Vzz_1e21_V_per_m2": 9.45, "asymmetry": 0.0, "isotope": "69Ga", "quadrupole_coupling_size_MHz": 39.1, "highest_NQR_line_MHz": 19.5}, "Al": {"Vzz_1e21_V_per_m2": 2.22, "asymmetry": 0.0, "Vzz_axis": "along c", "isotope": "27Al", "quadrupole_coupling_size_MHz": 7.88, "highest_NQR_line_MHz": 2.36}}}, "structure": {"cell": {"a": 4.378, "c": 6.984}, "sites": [["Ca", "1a", 0, 0, 0], ["Ag", "1b", 0, 0, 0.5], ["Ga", "2d", "1/3", "2/3", 0.2489], ["Al", "2d", "1/3", "2/3", 0.6875]], "relaxed_in": "r²SCAN", "starting_structure": "a calculated one from the Alexandria database"}, "ground_state": {"method": "r²SCAN", "program": "dft", "energy_above_hull_meV_per_atom": 124, "magnetic_order": "none"}, "notes_on_the_results": {"notes": ["By Löwdin's projections, Al's p orbital along the axis of Vzz holds 0.67 electrons, and the two across it 0.77 each on average. These counts move charge from anions to cations, so they compare only between sites with like neighbours, and to about 0.03 electron. In our tests an imbalance of under 0.2 electron followed the gradient poorly.", "At Ca, Ag and Ga, a coarser mesh of k-points may change the gradient by up to a quarter, or by 0.04 × 10²¹ V/m² where it is small."]}, "run_times": {"this_property": ["r²SCAN single point with electric field gradients (6 atoms, 3,600 k-points): 16 s on 16 vCPUs (Intel Xeon).", "r²SCAN single point with electric field gradients (6 atoms, 2,025 k-points): 17 s on 4 vCPUs (AMD EPYC).", "r²SCAN single point (6 atoms, 847 k-points): 16 s on 4 vCPUs (Intel Xeon).", "Together these used 6.5 vCPU-minutes."]}}